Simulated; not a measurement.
{"formula": "Cu2CdO4", "space_group": "I4_1/a", "property": "phonon spectrum", "method": {"name": "harmonic phonons by finite displacements in r²SCAN", "program": "The DFT code for the forces and phonopy 4.13 for the interpolation, with our own scripts for the force constants and sums", "known_error": "In our tests of r²SCAN on insulators without moments, the highest optical frequency at Γ, without any longitudinal shift, was typically 1.3% from the measured one (91 crystals) and the entropy at 298 K 1.2% (62), with nine in ten within about 6 and 4%, but one soft polar mode was 30% too low."}, "notes": ["The force constants are from frozen waves at 4 distinct wavevectors, on a superlattice that is at least 11 Å across.", "The LO–TO splitting is from Born charges and ε∞ found by perturbation theory with r²SCAN.", "The sums over the modes are given whether or not the crystal survives to each temperature, and leave out anharmonicity and thermal expansion.", "An instability between the calculated wavevectors could be missed, as could a weak one to a uniform strain.", "The Debye temperature is that of a Debye spectrum with the same mean frequency, and can lie far from the usual one, which rests on the sound waves.", "The dispersion's lines are in the reciprocal axes of the conventional cell, and run from Γ up to the wave that doubles the primitive cell. A point with * is interpolated, which is least sure for the lowest branches, and can make a real mode imaginary. At ζ = 0 the longitudinal modes have their shift for that direction.", "Wavevectors q are in the reciprocal axes of the conventional cell.", "The remaining notes are on the crystal's structure and ground state.", "The gap of an oxide of Zn, Cd, In or tetravalent Sn in r²SCAN is often half the real one."], "values": {"has_imaginary_modes": false, "highest_frequency_cm-1": 696, "optical_frequencies_at_gamma_cm-1": [130, 131, 131, 133, 145, 145, 174, 182, 198, 203, 203, 209, 220, 281, 281, 282, 282, 291, 348, 348, 378, 389, 403, 475, 475, 485, 517, 557, 574, 574, 576, 602, 608, 608, 658, 663, 670, 670, 696], "frequencies_at_zone_boundary_cm-1": {"q = (1/2, 0, 1/2)": [79, 91, 96, 100, 105, 130, 137, 143, 168, 169, 172, 180, 187, 209, 220, 220, 254, 265, 310, 315, 316, 347, 356, 359, 370, 380, 470, 483, 514, 520, 528, 543, 581, 589, 604, 623, 634, 663, 664, 670, 680, 686], "q = (0, 0, 1)": [84, 84, 99, 99, 118, 118, 134, 134, 142, 142, 182, 182, 211, 211, 222, 222, 254, 254, 322, 322, 328, 328, 354, 354, 371, 371, 492, 492, 519, 519, 536, 536, 553, 553, 622, 622, 647, 647, 680, 680, 681, 681], "q = (1/2, 1/2, 0)": [94, 94, 100, 100, 117, 117, 145, 145, 172, 172, 182, 182, 191, 191, 213, 213, 267, 267, 308, 308, 337, 337, 362, 362, 368, 368, 464, 464, 511, 511, 547, 547, 596, 596, 602, 602, 653, 653, 664, 664, 683, 683]}, "dispersion_cm-1": {"(ζ, 0, 0)": {"ζ = 0": [0, 0, 0, 130, 131, 131, 133, 145, 159, 174, 182, 198, 203, 206, 209, 220, 281, 282, 282, 285, 291, 348, 355, 378, 389, 403, 475, 475, 485, 517, 557, 574, 576, 590, 602, 608, 608, 658, 663, 670, 690, 696], "ζ = 1/2*": [69, 77, 102, 105, 112, 130, 138, 153, 156, 161, 172, 174, 200, 207, 208, 234, 262, 278, 294, 304, 326, 348, 351, 361, 374, 380, 475, 485, 495, 507, 550, 550, 579, 591, 605, 622, 627, 660, 661, 668, 686, 688], "ζ = 1": [84, 84, 99, 99, 118, 118, 134, 134, 142, 142, 182, 182, 211, 211, 222, 222, 254, 254, 322, 322, 328, 328, 354, 354, 371, 371, 492, 492, 519, 519, 536, 536, 553, 553, 622, 622, 647, 647, 680, 680, 681, 681]}, "(ζ, ζ, 0)": {"ζ = 0": [0, 0, 0, 130, 131, 131, 133, 145, 159, 174, 182, 198, 203, 206, 209, 220, 281, 282, 282, 285, 291, 348, 355, 378, 389, 403, 475, 475, 485, 517, 557, 574, 576, 590, 602, 608, 608, 658, 663, 670, 690, 696], "ζ = 1/4*": [57, 60, 104, 105, 119, 120, 142, 148, 153, 172, 185, 191, 196, 197, 199, 236, 265, 280, 293, 295, 315, 348, 358, 365, 382, 387, 467, 475, 503, 506, 547, 568, 590, 593, 594, 609, 628, 657, 659, 675, 683, 691], "ζ = 1/2": [94, 94, 100, 100, 117, 117, 145, 145, 172, 172, 182, 182, 191, 191, 213, 213, 267, 267, 308, 308, 337, 337, 362, 362, 368, 368, 464, 464, 511, 511, 547, 547, 596, 596, 602, 602, 653, 653, 664, 664, 683, 683]}, "(0, 0, ζ)": {"ζ = 0": [0, 0, 0, 131, 131, 133, 140, 145, 145, 174, 182, 198, 203, 203, 209, 220, 281, 281, 282, 282, 291, 348, 348, 378, 389, 406, 475, 475, 485, 517, 557, 574, 574, 576, 602, 608, 608, 658, 670, 670, 694, 696], "ζ = 1/2*": [51, 51, 108, 123, 123, 127, 143, 153, 153, 158, 164, 168, 168, 204, 209, 254, 254, 266, 307, 309, 309, 354, 359, 359, 368, 387, 481, 481, 500, 524, 552, 556, 556, 563, 617, 617, 619, 665, 675, 675, 682, 689], "ζ = 1": [84, 84, 99, 99, 118, 118, 134, 134, 142, 142, 182, 182, 211, 211, 222, 222, 254, 254, 322, 322, 328, 328, 354, 354, 371, 371, 492, 492, 519, 519, 536, 536, 553, 553, 622, 622, 647, 647, 680, 680, 681, 681]}}, "density_of_states": {"bin_width_cm-1": 40, "percent_of_modes": [0, 2, 9, 9, 10, 7, 4, 7, 6, 7, 0, 3, 6, 5, 6, 6, 8, 4]}, "mean_frequency_cm-1": 360, "mean_frequency_by_element_cm-1": {"Cu": 283, "Cd": 123, "O": 458}, "debye_temperature_of_the_mean_frequency_K": 691, "widest_gap_cm-1": 56, "branch_groups": [{"branches": 26, "range_cm-1": [0, 406], "kinetic_energy_percent": {"O": 39, "Cu": 38, "Cd": 23}}, {"branches": 16, "range_cm-1": [462, 696], "kinetic_energy_percent": {"O": 86, "Cu": 14}}], "zero_point_energy_meV_per_atom": 67.0, "vibrational_free_energy_meV_per_atom": {"50 K": 67, "100 K": 65, "200 K": 56, "298 K": 40, "600 K": -47, "1000 K": -217}, "vibrational_entropy_J_per_K_mol_atoms": {"50 K": 1.2, "100 K": 4.9, "200 K": 12.7, "298 K": 19.5, "600 K": 34.5, "1000 K": 46.6}, "isochoric_heat_capacity_J_per_K_mol_atoms": {"50 K": 3.0, "100 K": 7.9, "200 K": 15.0, "298 K": 18.9, "600 K": 23.1, "1000 K": 24.2}, "isochoric_specific_heat_at_298_K_J_per_g_K": 0.437, "mean_on_site_force_constant_N_per_m": {"Cu": 410, "Cd": 113, "O": 225}, "rms_displacement_along_one_axis_at_298_K_Å": {"Cu": 0.066, "Cd": 0.078, "O": 0.081}, "rms_displacement_along_one_axis_at_0_K_Å": {"Cu": 0.036, "Cd": 0.037, "O": 0.054}, "rms_displacement_by_axis_at_298_K_Å": {"Cu": {"c": 0.058, "perpendicular to c": 0.069}, "Cd": {"c": 0.077, "perpendicular to c": 0.079}, "O": {"c": 0.07, "perpendicular to c": 0.086}}}, "structure": {"origin_choice": 2, "cell": {"a": 5.648, "c": 9.355}, "sites": [["Cu", "8c", 0, 0, 0], ["Cd", "4b", 0, 0.25, 0.625], ["O", "16f", 0.1422, 0.0284, 0.8251]], "relaxed_in": "r²SCAN", "starting_structure": "a calculated one from the Materials Project"}, "ground_state": {"method": "r²SCAN", "program": "dft", "energy_above_hull_meV_per_atom": 0, "magnetic_order": "none"}, "notes_on_the_results": {"notes": ["The optical frequencies at Γ are without the shift of the longitudinal modes, which takes none above the highest.", "The zone's boundary is listed only where a wave doubles the cell. The softest mode there has 67% of its kinetic energy on Cd, 17% on Cu and 17% on O, and moves the atoms mostly perpendicular to c."]}, "run_times": {"this_property": ["r²SCAN single point (14 atoms, 8×8×8 k-mesh): 32 s on 4 vCPUs (AMD EPYC).", "r²SCAN single point, 55 runs: from 22 s (14 atoms, 8×8×8 k-mesh) to 1.7 min (28 atoms, 256 k-points) on 16 vCPUs (AMD EPYC), summing to 54 min.", "r²SCAN DFPT permittivity and Born charges with their ground state (14 atoms, 245 k-points, further k-points of its own for the field's response): 33 s on 16 vCPUs (AMD EPYC).", "phonopy, phonon spectrum and thermal properties from given force constants (14 atoms): 13 s on 4 vCPUs (Intel Xeon).", "phonopy, phonon density of states from given force constants (14 atoms): 6 s on 4 vCPUs (Intel Xeon).", "phonopy, phonon dispersion from given force constants (14 atoms): 1 s on 4 vCPUs (Intel Xeon).", "Together these used 15 vCPU-hours."]}}